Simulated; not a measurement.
{"formula": "NaCd4P3", "space_group": "R-3m", "property": "Seebeck coefficient against doping and temperature", "of": {"carriers": "electrons"}, "method": {"name": "Boltzmann equation at a constant relaxation time, on HSE06's bands with spin–orbit coupling, as our own script fitted them to its levels and r²SCAN's", "program": "The DFT code and BoltzTraP2 26.3.1", "known_error": "In our tests on 16 doped crystals with gaps under 1 eV in r²SCAN, it missed 66 measured coefficients by 20 μV/K in the median, and nine in ten by under 70. Our checks add no k-points between the lines that a note describes, so a value can occasionally be off by several times what they show, above all where many bands cross near an edge, as in a supercell."}, "notes": ["Each mass is that of one parabolic band with as many electrons and the same conductivity or Seebeck coefficient. Those are of the electrons alone, and count the undoped crystal's own among them.", "The values without an axis are for grains of all orientations side by side.", "While one sign of carrier conducts, the coefficient depends on how the relaxation time changes with energy, and not on its length. The second set of values has scattering in proportion to the density of states, which in doped crystals missed measurements by more, nearly always falling short, and sometimes had the wrong sign.", "Doping only moves the Fermi level in the static crystal's bands, which is crude at 10²¹ per cm³. Phonon drag and polarons are left out, and whether the crystal can be so doped or so heated isn't calculated."], "caution": "Some of these results are doubtful; see the notes after them.", "structure": {"cell": {"a": 4.346, "c": 33.447}, "sites": [["Na", "3a", 0, 0, 0], ["Cd", "6c", 0, 0, 0.2005], ["Cd", "6c", 0, 0, 0.4018], ["P", "3b", 0, 0, 0.5], ["P", "6c", 0, 0, 0.278]], "relaxed_in": "r²SCAN", "starting_structure": "a calculated one from the Open Quantum Materials Database"}, "values": {"net_doping_per_cm3": [1e+18, 1e+19, 1e+20, 1e+21], "seebeck_coefficient_microvolt_per_K": {"300 K": [-196, -69, -27, null], "600 K": [-296, -138, -74, null], "900 K": [-347, -205, -124, null]}, "seebeck_coefficient_with_scattering_by_density_of_states_microvolt_per_K": {"300 K": [-142, -24, -10, null], "600 K": [-223, -62, -6, null], "900 K": [-273, -105, -10, null]}, "seebeck_coefficient_by_axis_microvolt_per_K": {"a": {"300 K": [-197, -71, -28, null], "600 K": [-300, -142, -74, null], "900 K": [-353, -210, -124, null]}, "c": {"300 K": [-187, -54, -11, null], "600 K": [-272, -102, -72, null], "900 K": [-304, -157, -126, null]}}, "conductivity_over_relaxation_time_1e18_per_ohm_m_s": {"300 K": [0.3, 2.4, 15, null], "600 K": [0.26, 2.2, 14, null], "900 K": [0.25, 2.0, 14, null]}, "conductivity_over_relaxation_time_by_axis_1e18_per_ohm_m_s": {"a": {"300 K": [0.39, 3.2, 22, null], "600 K": [0.34, 3.0, 21, null], "900 K": [0.33, 2.7, 19, null]}, "c": {"300 K": [0.13, 0.9, 1.8, null], "600 K": [0.1, 0.75, 2.1, null], "900 K": [0.083, 0.59, 2.3, null]}}, "undoped_seebeck_coefficient_microvolt_per_K": {"300 K": -819, "600 K": -405, "900 K": -275}, "undoped_seebeck_coefficient_with_scattering_by_density_of_states_microvolt_per_K": {"300 K": -1104, "600 K": -550, "900 K": -363}, "undoped_seebeck_coefficient_by_axis_microvolt_per_K": {"a": {"300 K": -811, "600 K": -405, "900 K": -281}, "c": {"300 K": -865, "600 K": -404, "900 K": -228}}, "undoped_conductivity_over_relaxation_time_1e18_per_ohm_m_s": {"300 K": 3.3e-06, "600 K": 0.0058, "900 K": 0.091}, "undoped_conductivity_over_relaxation_time_by_axis_1e18_per_ohm_m_s": {"a": {"300 K": 4.2e-06, "600 K": 0.0076, "900 K": 0.12}, "c": {"300 K": 1.4e-06, "600 K": 0.0023, "900 K": 0.031}}, "undoped_carriers_of_each_sign_per_cm3": {"300 K": 9000000000000.0, "600 K": 1.9e+16, "900 K": 3.4e+17}, "fermi_level_above_the_conduction_band_bottom_eV": {"300 K": [0.02, 0.15, 0.45, null], "600 K": [-0.04, 0.13, 0.43, null], "900 K": [-0.12, 0.08, 0.38, null]}, "conductivity_mass_in_electron_masses": {"300 K": [0.093, 0.12, 0.19, null], "600 K": [0.11, 0.13, 0.2, null], "900 K": [0.13, 0.14, 0.21, null]}, "seebeck_mass_in_electron_masses": {"300 K": [0.093, 0.11, 0.2, null], "600 K": [0.11, 0.13, 0.27, null], "900 K": [0.13, 0.16, 0.34, null]}, "highest_power_factor_over_relaxation_time_1e10_W_per_m_K2_s": {"300 K": 1.6, "600 K": 13, "900 K": 35}, "doping_at_that_power_factor_per_cm3": {"300 K": 5e+19, "600 K": 2e+20, "900 K": 2e+20}, "seebeck_coefficient_at_that_power_factor_microvolt_per_K": {"300 K": -43, "600 K": -81, "900 K": -122}, "with_a_coefficient_of_at_least_100_microvolt_per_K": {"highest_power_factor_over_relaxation_time_1e10_W_per_m_K2_s": {"300 K": 1.3, "600 K": 4.9}, "doping_at_that_power_factor_per_cm3": {"300 K": 3e+18, "600 K": 3e+19}, "seebeck_coefficient_at_that_power_factor_microvolt_per_K": {"300 K": -129, "600 K": -101}}, "gap_of_these_bands_eV": 0.65}, "ground_state": {"method": "r²SCAN", "program": "dft", "energy_above_hull_meV_per_atom": 0, "magnetic_order": "none"}, "notes_on_the_results": {"notes": ["The bands are r²SCAN's, corrected by a fit to HSE06's own levels at 36 k-points. Near the edges the fit misses a point that is left out of it by about 7 meV, on average.", "The bands have a gap of 0.65 eV, against a gap of 0.37 eV in r²SCAN with spin–orbit coupling. HSE06 was made self-consistent on a thin k-mesh, which can widen a narrow gap by about 0.05 eV.", "Within 0.3 eV of their bottom, the conduction bands have minima at Γ (one valley).", "The sums count the calculated bands' states within 1.2 eV of the band edges, with BoltzTraP2's limit on the Fermi function's argument (fd._FD_XMAX) set to 60. For the second set, our script finds the mean squared velocity at each energy in bins of 0.005 meV, on up to eight randomly shifted k-meshes.", "BoltzTraP2 interpolated the bands from 470 k-points that symmetry leaves distinct, and misses further points near the edges by about 1 meV. The crystal's lattice planes lie up to 11.1 Å apart, so each k-point near a band edge was put on a line of 16 across the zone, at right angles to those planes. As a check, the sums were repeated with lines of half as many, and with a Fourier series that is smoother from one line to the next, each time with other random shifts. That changes the given tables of Seebeck coefficients and conductivities by 2% or less, with a coefficient's size taken as at least 86 μV/K and at most 500.", "The undoped crystal's own electrons and holes change the coefficient by 10 μV/K or more up to 10¹⁸ per cm³ at 900 K, and the second set's often at heavier doping and lower temperature too. Those values hang on the gap, and on giving electrons and holes the same relaxation time.", "The undoped values hang on the gap, and the coefficient above all on the assumption that electrons and holes have the same relaxation time. At 300 and 600 K they hold only for a perfect crystal, since a real one's defects can outnumber so few carriers.", "A null Seebeck coefficient at one doping is where the Fermi level would lie over 0.5 eV beyond the gap, which wasn't calculated.", "The highest power factor is sought among the dopings of 10¹⁷ to 10²¹ per cm³ that give the coefficient the carriers' own sign, and leave the Fermi level within 0.5 eV of the gap. At 600 and 900 K it is still rising at one of those limits. At 300 and 600 K its coefficient is under 100 μV/K in size, so the carriers' own conduction of heat would leave a poor thermoelectric.", "The remaining notes are on the crystal's structure and ground state.", "In r²SCAN, a gap as narrow as this crystal's is often half the real one, or less."]}, "run_times": {"this_property": ["r²SCAN+SOC single point with band energies, 4 runs (8 atoms, 98 k-points): from 7 s (bands at 17 k-points) to 11 s (bands at 75 k-points) on 16 vCPUs (AMD EPYC), summing to 38 s.", "r²SCAN+SOC single point with band energies, 2 runs (8 atoms, 98 k-points): 20 s (bands at 5 k-points) and 21 s (bands at 6 k-points) on 4 vCPUs (Intel Xeon).", "Gaussian-process model of a hybrid's correction to the bands, 3 runs: 1 s each on 4 vCPUs (AMD EPYC), summing to 3 s.", "HSE06+SOC single point with band energies, 2 runs (8 atoms, 25 k-points, light settings): 72 s (bands at 13 k-points) and 84 s (bands at 18 k-points) on 16 vCPUs.", "r²SCAN+SOC single point with band energies, 3 runs (8 atoms, 98 k-points): from 29 s (bands at 114 k-points) to 45 s (bands at 115 k-points) on 16 vCPUs (Intel Xeon), summing to 1.9 min.", "BoltzTraP2, band interpolation and Boltzmann transport, 3 runs (8 atoms, 10 bands): from 24 s to 43 s (both of those: 470 irreducible k-points) on 4 vCPUs (AMD EPYC), summing to 1.8 min.", "BoltzTraP2, band interpolation and search for valleys (8 atoms, 10 bands, 132 irreducible k-points): 16 s on 4 vCPUs (AMD EPYC).", "Together these used 93 vCPU-minutes."]}}